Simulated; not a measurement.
{"formula": "RbKSnSeS2", "space_group": "P-1", "property": "Mössbauer parameters", "of": {"nucleus": "119Sn"}, "method": {"name": "r²SCAN+rVV10", "program": "dft", "known_error": "In our tests its isomer shifts missed 27 measured ones by 0.12 mm/s on average, and its splittings were typically a quarter off, and too large for tin(II)."}, "notes": ["The parameters are for atoms at rest. Velocities are for the γ ray of 23.87 keV. The splitting has the sign of eQVzz, for the excited level's tabulated quadrupole moment Q of −132 mb (Stone, IAEA, INDC(NDS)-0833, 2021).", "The isomer shift is against CaSnO₃ or SnO₂, from the density at the nucleus by a straight line that is fitted to the measured shifts of 27 sites. How well it ranks similar crystals hasn't been tested.", "Spin–orbit coupling is left out, which can move the gradients at and beside Sn. In our tests it moved some heavy elements' by next to nothing, and Bi's in Bi₂Se₃ by over half.", "Where the asymmetry is near 1, the signs and Vzz's axis say little.", "The remaining notes are on the crystal's structure and ground state.", "The gap in r²SCAN+rVV10 is typically 20 to 30% too narrow, by our tests."], "values": {"sites": {"Sn": {"isomer_shift_mm_per_s": 1.35, "quadrupole_splitting_mm_per_s": 1.24, "Vzz_1e21_V_per_m2": 13.0, "asymmetry": 1.0}}}, "structure": {"cell": {"a": 6.867, "b": 7.622, "c": 8.467, "alpha": 76.39, "beta": 72.26, "gamma": 65.84}, "sites": [["Rb", "2i", 0.1707, 0.4474, 0.1745], ["K", "2i", 0.4088, 0.7863, 0.3749], ["Sn", "2i", 0.1426, 0.936, 0.8063], ["Se", "2i", 0.1337, 0.1899, 0.564], ["S", "2i", 0.2345, 0.0265, 0.0306], ["S", "2i", 0.3357, 0.6089, 0.769]], "relaxed_in": "r²SCAN+rVV10", "starting_structure": "a calculated one from the Open Quantum Materials Database"}, "ground_state": {"method": "r²SCAN+rVV10", "program": "dft", "energy_above_hull_meV_per_atom": 0, "magnetic_order": "none"}, "notes_on_the_results": {"notes": ["At Sn the asymmetry is so near 1 that the quadrupole splitting and Vzz have no sign.", "By Löwdin's projections, Sn's valence shell holds 1.17 s and 2.05 p electrons, of which the p orbital along the axis of Vzz holds 0.72 electrons, and the two across it 0.67 each on average. These counts move charge from anions to cations, so they compare only between sites with like neighbours, and to about 0.03 electron. In our tests an imbalance of under 0.2 electron followed the gradient poorly. In a few test crystals an s electron was worth about +3.6 mm/s of shift, and a p electron −0.4."]}, "run_times": {"this_property": ["r²SCAN+rVV10 single point with electric field gradients (12 atoms, 120 k-points): 19 s on 16 vCPUs (Intel Xeon).", "r²SCAN+rVV10 single point (12 atoms, 120 k-points): 25 s on 16 vCPUs (Intel Xeon).", "Together these used 12 vCPU-minutes."]}}